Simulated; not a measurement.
{"series": "on bare Ge(100), with buckled dimers (p(2×2)): Hf(NMe₂)₄ loses one NMe₂ after another, the first as it arrives from the gas", "what_changes": "the number of ligands already lost", "about": "These values are gathered from the members' own records, and the series may have further members that aren't given here. A pair of members is compared in the methods that have both. The methods disagree on it if two put it in opposite orders, each by more than any stated margin, and it's otherwise too close to tell if one is within that margin. Signs are counted likewise. A percentage is null where the mean size is within the margin. Agreement between methods doesn't show that they're right.", "quantities": [{"quantity": "the barrier from the lowest earlier minimum on the surface to the saddle, in eV", "methods_and_checks": [{"for": ["0"], "about": "Plane-wave PAW DFT on slabs in the DFT code, with no zero-point terms. A learned potential proposed the structures, r²SCAN+rVV10 converged them, and any other method is a single point on those. This sort of step missed our check against measurements. Against 2 measured activation energies of water's and methanol's sticking on Si(001), with zero-point terms added, r²SCAN+rVV10 was off by 0.45 eV on average (123% of their mean size), and too low in each. On the same structures the error was 0.27 eV (74%) in HSE06-D3(BJ), 0.33 eV (92%) in rev-vdW-DF2, 0.15 eV (40%) in RPBE. An apparent activation energy of sticking is only a rough measure of the saddle's energy from the gas. No precursor was checked. RPBE has no dispersion term, so can put a state that dispersion binds, as it does a large adsorbed molecule, far too high. The methods' agreement is therefore also counted without it."}, {"for": ["1"], "about": "Plane-wave PAW DFT on slabs in the DFT code, with no zero-point terms. A learned potential proposed the structures, r²SCAN+rVV10 converged them, and any other method is a single point on those. This sort of step hasn't been checked against measurements. Where 17 of our saddles' energies from the gas were set against experiments, mostly for small molecules on silicon and metals, r²SCAN+rVV10 was off by 0.38 eV on average (70% of their mean size), and too low in 16. On the same structures the error was 0.30 eV (55%) in rev-vdW-DF2, 0.28 eV (51%) in RPBE. RPBE has no dispersion term, so can put a state that dispersion binds, as it does a large adsorbed molecule, far too high. The methods' agreement is therefore also counted without it."}], "members": [{"member": "0", "r²SCAN+rVV10": 0.45, "HSE06-D3(BJ)": 0.36, "rev-vdW-DF2": 0.46, "RPBE": 0.53}, {"member": "1", "r²SCAN+rVV10": 2.22, "HSE06-D3(BJ)": 2.31, "rev-vdW-DF2": 2.2, "RPBE": 2.36}], "agreement": {"margin": 0.03, "all methods but RPBE": {"on_each_member's_sign": {"agree": 2, "disagree": 0}, "on_each_pair's_order": {"agree": 1, "disagree": 0}}, "all methods": {"on_each_member's_sign": {"agree": 2, "disagree": 0}, "on_each_pair's_order": {"agree": 1, "disagree": 0}}, "HSE06-D3(BJ) against r²SCAN+rVV10": {"on_each_member's_sign": {"agree": 2, "disagree": 0}, "on_each_pair's_order": {"agree": 1, "disagree": 0}, "mean_difference": 0.0, "mean_absolute_difference_as_percent_of_the_mean_size": 6.7, "mean_absolute_difference_in_changes_between_members_as_percent_of_their_mean_size": 10.2}, "rev-vdW-DF2 against r²SCAN+rVV10": {"on_each_member's_sign": {"agree": 2, "disagree": 0}, "on_each_pair's_order": {"agree": 1, "disagree": 0}, "mean_difference": -0.005, "mean_absolute_difference_as_percent_of_the_mean_size": 1.1, "mean_absolute_difference_in_changes_between_members_as_percent_of_their_mean_size": 1.7}, "RPBE against r²SCAN+rVV10": {"on_each_member's_sign": {"agree": 2, "disagree": 0}, "on_each_pair's_order": {"agree": 1, "disagree": 0}, "mean_difference": 0.11, "mean_absolute_difference_as_percent_of_the_mean_size": 8.2, "mean_absolute_difference_in_changes_between_members_as_percent_of_their_mean_size": 3.4}}}, {"quantity": "the largest rise on the whole way from the reactants to the products, any desorption included, in eV", "methods_and_checks": [{"for": ["0"], "about": "Plane-wave PAW DFT on slabs in the DFT code, with no zero-point terms. A learned potential proposed the structures, r²SCAN+rVV10 converged them, and any other method is a single point on those. This sort of step missed our check against measurements. Against 2 measured activation energies of water's and methanol's sticking on Si(001), with zero-point terms added, r²SCAN+rVV10 was off by 0.45 eV on average (123% of their mean size), and too low in each. On the same structures the error was 0.27 eV (74%) in HSE06-D3(BJ), 0.33 eV (92%) in rev-vdW-DF2, 0.15 eV (40%) in RPBE. An apparent activation energy of sticking is only a rough measure of the saddle's energy from the gas. No precursor was checked. RPBE has no dispersion term, so can put a state that dispersion binds, as it does a large adsorbed molecule, far too high. The methods' agreement is therefore also counted without it."}, {"for": ["1"], "about": "Plane-wave PAW DFT on slabs in the DFT code, with no zero-point terms. A learned potential proposed the structures, r²SCAN+rVV10 converged them, and any other method is a single point on those. This sort of step hasn't been checked against measurements. Where 17 of our saddles' energies from the gas were set against experiments, mostly for small molecules on silicon and metals, r²SCAN+rVV10 was off by 0.38 eV on average (70% of their mean size), and too low in 16. On the same structures the error was 0.30 eV (55%) in rev-vdW-DF2, 0.28 eV (51%) in RPBE. RPBE has no dispersion term, so can put a state that dispersion binds, as it does a large adsorbed molecule, far too high. The methods' agreement is therefore also counted without it."}], "members": [{"member": "0", "r²SCAN+rVV10": 0.45, "HSE06-D3(BJ)": 0.36, "rev-vdW-DF2": 0.46, "RPBE": 0.53}, {"member": "1", "r²SCAN+rVV10": 2.22, "HSE06-D3(BJ)": 2.31, "rev-vdW-DF2": 2.2, "RPBE": 2.36}], "agreement": {"margin": 0.03, "all methods but RPBE": {"on_each_member's_sign": {"agree": 2, "disagree": 0}, "on_each_pair's_order": {"agree": 1, "disagree": 0}}, "all methods": {"on_each_member's_sign": {"agree": 2, "disagree": 0}, "on_each_pair's_order": {"agree": 1, "disagree": 0}}, "HSE06-D3(BJ) against r²SCAN+rVV10": {"on_each_member's_sign": {"agree": 2, "disagree": 0}, "on_each_pair's_order": {"agree": 1, "disagree": 0}, "mean_difference": 0.0, "mean_absolute_difference_as_percent_of_the_mean_size": 6.7, "mean_absolute_difference_in_changes_between_members_as_percent_of_their_mean_size": 10.2}, "rev-vdW-DF2 against r²SCAN+rVV10": {"on_each_member's_sign": {"agree": 2, "disagree": 0}, "on_each_pair's_order": {"agree": 1, "disagree": 0}, "mean_difference": -0.005, "mean_absolute_difference_as_percent_of_the_mean_size": 1.1, "mean_absolute_difference_in_changes_between_members_as_percent_of_their_mean_size": 1.7}, "RPBE against r²SCAN+rVV10": {"on_each_member's_sign": {"agree": 2, "disagree": 0}, "on_each_pair's_order": {"agree": 1, "disagree": 0}, "mean_difference": 0.11, "mean_absolute_difference_as_percent_of_the_mean_size": 8.2, "mean_absolute_difference_in_changes_between_members_as_percent_of_their_mean_size": 3.4}}}, {"quantity": "the reaction energy, in eV", "methods_and_checks": [{"for": ["0"], "about": "Plane-wave PAW DFT on slabs in the DFT code, with no zero-point terms. A learned potential proposed the structures, r²SCAN+rVV10 converged them, and any other method is a single point on those. This sort of step missed our check against measurements. Against 2 measured activation energies of water's and methanol's sticking on Si(001), with zero-point terms added, r²SCAN+rVV10 was off by 0.45 eV on average (123% of their mean size), and too low in each. On the same structures the error was 0.27 eV (74%) in HSE06-D3(BJ), 0.33 eV (92%) in rev-vdW-DF2, 0.15 eV (40%) in RPBE. An apparent activation energy of sticking is only a rough measure of the saddle's energy from the gas. No precursor was checked. RPBE has no dispersion term, so can put a state that dispersion binds, as it does a large adsorbed molecule, far too high. The methods' agreement is therefore also counted without it."}, {"for": ["1"], "about": "Plane-wave PAW DFT on slabs in the DFT code, with no zero-point terms. A learned potential proposed the structures, r²SCAN+rVV10 converged them, and any other method is a single point on those. This sort of step hasn't been checked against measurements. Where 17 of our saddles' energies from the gas were set against experiments, mostly for small molecules on silicon and metals, r²SCAN+rVV10 was off by 0.38 eV on average (70% of their mean size), and too low in 16. On the same structures the error was 0.30 eV (55%) in rev-vdW-DF2, 0.28 eV (51%) in RPBE. RPBE has no dispersion term, so can put a state that dispersion binds, as it does a large adsorbed molecule, far too high. The methods' agreement is therefore also counted without it."}], "members": [{"member": "0", "r²SCAN+rVV10": -2.65, "HSE06-D3(BJ)": -2.83, "rev-vdW-DF2": -1.93, "RPBE": 0.37}, {"member": "1", "r²SCAN+rVV10": 1.25, "HSE06-D3(BJ)": 1.33, "rev-vdW-DF2": 1.23, "RPBE": 1.42}], "agreement": {"margin": 0.03, "all methods but RPBE": {"on_each_member's_sign": {"agree": 2, "disagree": 0}, "on_each_pair's_order": {"agree": 1, "disagree": 0}}, "all methods": {"on_each_member's_sign": {"agree": 1, "disagree": 1}, "on_each_pair's_order": {"agree": 1, "disagree": 0}}, "HSE06-D3(BJ) against r²SCAN+rVV10": {"on_each_member's_sign": {"agree": 2, "disagree": 0}, "on_each_pair's_order": {"agree": 1, "disagree": 0}, "mean_difference": -0.05, "mean_absolute_difference_as_percent_of_the_mean_size": 6.7, "mean_absolute_difference_in_changes_between_members_as_percent_of_their_mean_size": 6.7}, "rev-vdW-DF2 against r²SCAN+rVV10": {"on_each_member's_sign": {"agree": 2, "disagree": 0}, "on_each_pair's_order": {"agree": 1, "disagree": 0}, "mean_difference": 0.35, "mean_absolute_difference_as_percent_of_the_mean_size": 19.0, "mean_absolute_difference_in_changes_between_members_as_percent_of_their_mean_size": 19.0}, "RPBE against r²SCAN+rVV10": {"on_each_member's_sign": {"agree": 1, "disagree": 1}, "on_each_pair's_order": {"agree": 1, "disagree": 0}, "mean_difference": 1.59, "mean_absolute_difference_as_percent_of_the_mean_size": 81.8, "mean_absolute_difference_in_changes_between_members_as_percent_of_their_mean_size": 73.1}}}]}